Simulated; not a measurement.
{"formula": "Rb2KCrH6", "space_group": "Fm-3m", "property": "refractive index and optical absorption", "method": {"name": "r²SCAN by independent particles, moved to HSE06's gap, without excitons, local fields, phonons or spin–orbit coupling", "program": "dft", "known_error": "We have no test on magnets, and in our tests on 54 other crystals with direct gaps over 1.2 eV, it missed the refractive index measured below the gap by 3% on average."}, "notes": ["In a magnet one shift for all transitions is crude, and those within an ion's own shell, which colour many such crystals, are missing. Its magnetic order, with its orbitals, has less symmetry than the given structure, and so adds to any difference between polarisations. Domains, or warmth, would average that part out.", "HSE06 can open a false gap in a magnetic chalcogenide, pnictide or intermetallic compound of V, Cr, Fe, Co or Ni that is really a metal, or make a real gap far too wide: in one of our tests three times the measured one.", "The onsets share the error of HSE06's gap. In our tests on 44 magnetic insulators of 3d metals, HSE06 missed the measured gap, mostly an edge of absorption, by 0.7 eV on average, and was usually too wide.", "The remaining notes are on the crystal's structure and ground state.", "r²SCAN can choose the wrong magnetic order, or give one to a crystal that really has none."], "caution": "The crystal's structure or ground state is in some doubt; see the notes after the results.", "values": {"refractive_index_at_long_wavelengths": 1.67, "electronic_permittivity": 2.79, "refractive_index_at_589_nm": 1.7, "abbe_number": 33, "onset_of_direct_absorption_at_1_per_μm_eV": 5.32, "onset_above_band_gap_eV": 0.2, "onset_of_direct_absorption_at_10_per_μm_eV": 6.16, "direct_absorption_at_589_nm_per_μm": 0, "efficiency_of_an_ideal_solar_cell_0.5_μm_thick_by_direct_absorption_percent": 0.0}, "structure": {"cell": {"a": 8.662}, "sites": [["Rb", "8c", 0.25, 0.25, 0.25], ["K", "4a", 0, 0, 0], ["Cr", "4b", 0.5, 0.5, 0.5], ["H", "24e", 0.2981, 0, 0]], "relaxed_in": "r²SCAN", "starting_structure": "a calculated one from the Alexandria database"}, "ground_state": {"method": "r²SCAN", "program": "dft", "energy_above_hull_meV_per_atom": 0, "magnetic_order": "antiferromagnetic"}, "notes_on_the_results": {"notes": ["Every transition is moved up by 1.73 eV, which makes the least direct gap 5.12 eV, as in HSE06. That is also its band gap.", "The transition across r²SCAN's least direct gap is forbidden or nearly so: its Kane energy 2|p|²/m is under 0.01 eV. The first transition at that point whose mean Kane energy is 1 eV or more lies 0.92 eV higher.", "Some polarisation reaches 1 per μm at 5.26 eV, and at 5.60 eV all of them do, a spread of 0.34 eV. In between, the strongest absorption falls back to 1.2 per μm, at 5.54 eV.", "Up to 12 eV, the mean ε₂, smoothed by 0.1 eV, has peaks of 6.3 at 6.9 eV, 4.9 at 8.0 eV and 2.9 at 9.3 eV.", "The remaining notes are on the crystal's structure and ground state.", "Without a U, the gap in r²SCAN of a compound with moments on an open d shell can be several times too narrow."]}, "run_times": {"this_property": ["HSE06 single point with band energies (20 atoms, 25 k-points, bands at 3 k-points, spin-polarised): 19 s on 16 vCPUs (Intel Xeon).", "r²SCAN single point with independent-particle optics (20 atoms, 108 k-points, 124 bands, k·p interpolation between the k-points, spin-polarised): 34 s on 16 vCPUs (Intel Xeon).", "r²SCAN single point with independent-particle optics (20 atoms, 108 k-points, 1 k-point for the optics, 44 empty bands, spin-polarised): 19 s on 16 vCPUs (Intel Xeon).", "Together these used 19 vCPU-minutes."]}}